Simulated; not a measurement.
{"property": "migration barrier of a dopant or an impurity", "host": "AlN", "host_structure": "wurtzite", "guest": "C", "defect": "interstitial C", "charge": 2, "unpaired_electrons": 0, "choice_of_charge": "A rough first look in r²SCAN tried the charges +4, +2, 0 and −2. This one was taken as the lowest of those over part of the gap. It needn't be the stable one at a given Fermi level.", "definition": "The highest point of the lowest path that was found on which the guest can travel without end in at least one direction, counted from the defect's lowest form (a form is a relaxed local minimum), at a fixed charge and spin. As for diffusion in equilibrium, the path needn't pass through that form, though a guest that starts there has to get out of it first. The guest may take a host atom's site while that atom stays beside it (within 3.3 Å for the lowest form, unless the path has a lower one, and about 4.7 Å on the way, or 0.3 Å more in the larger cell). It leaves out the energy to form the defect, and any trapping at others.", "method": "Plane-wave PAW DFT in our DFT code, on the host's r²SCAN lattice, with the supercell fixed and all atoms free. Forms were relaxed from many starts and joined by climbing-image elastic bands, in r²SCAN at 420 eV, in 96 sites with one mean-value k-point. The search then went on from its low forms and hops in 300 sites with the Γ point. In all it took 195 relaxations and 130 bands in r²SCAN. r²SCAN's barrier is from single points on the deciding structures, at 520 eV with one mean-value k-point. HSE06's adds to each of those the change from r²SCAN to HSE06 in the 96-site cell, where both relaxed the forms and the bands. HSE06 had no search of its own. The barrier has no spin polarisation. Single points at 420 eV, with the searches' k-points, then tested the lowest form and the highest saddle against r²SCAN's triplet and, if that lay under 2.5 eV above, against a start with opposite spins. Warnings about magnetism can come from those. A charged cell has a uniform background, and no correction, which would nearly cancel in a barrier. There is no zero-point, thermal, spin–orbit or added dispersion term.", "known_errors": "Against measured barriers of interstitials, r²SCAN missed 13 in covalent semiconductors, mostly silicon, by 0.11 eV on average (at worst 0.75 too low); 5 of H, Li and He in TiO₂, SnO₂ and In₂O₃ by 0.42 eV on average (at worst 1.15 too low); and 10 loosely measured ones, most in nitrides, by 0.43 eV on average (at worst 1.15 too low). HSE06 did about as well. None was of a halogen or in HfO₂, ZrO₂ or Al₂O₃, and a measured barrier can include trapping or be along a harder direction. The search can miss a lower form or path. A second one, with other random starts and twice the effort, moved 3 of 97 barriers by over 0.1 eV. VASP, on the same structures, came within 0.02 eV of 18 r²SCAN barriers of closed-shell defects in hosts with a gap, on average, and 0.11 at worst.", "migration_barrier_eV": {"r2SCAN": 1.42, "HSE06": 1.4}, "r2SCAN_barrier_is_for_travel": "within the (0 0 1) plane", "directions": {"about": "These are r²SCAN's as relaxed, and those by extent count from form A. Directions and planes are in the conventional cell, and stand for their equivalents, which together may span more dimensions than one path does. All but the lowest had a lighter search, and so are upper bounds.", "r2SCAN_barriers_by_extent_of_travel_eV": {"within the (0 0 1) plane": 1.42, "in all three dimensions": 2.13}}, "path": {"about": "Structures and energies here are r²SCAN's as relaxed, before the final single points, and energies count from form A. A letter stands for all of a form's copies by symmetry, and a hop may be taken either way. Up to five of the lowest forms are listed, with those on the path. Other atoms than those named may lie well off their sites.", "forms": {"A": {"r2SCAN_energy_eV": 0.0, "is": "C 0.8 Å from a site of N. Nearest to the guest are 1 N at 1.18 Å and 1 Al at 1.93 Å."}, "B": {"r2SCAN_energy_eV": 0.08, "is": "C 0.5 Å from a site of N, with a displaced N atom 1.2 Å from it. Nearest to the guest are 1 N at 1.17 Å and 1 Al at 1.91 Å."}, "C": {"r2SCAN_energy_eV": 0.52, "is": "C 0.4 Å from a site of N, with a displaced N atom 1.2 Å from it. Nearest to the guest are 1 N at 1.16 Å."}, "D": {"r2SCAN_energy_eV": 0.7, "is": "C between the sites. Nearest to the guest are 2 N at 1.33 to 1.43 Å and 1 Al at 1.87 Å."}, "E": {"r2SCAN_energy_eV": 1.14, "is": "C 0.8 Å from a site of Al, with a displaced Al atom 1.8 Å from it. Nearest to the guest are 2 N at 1.36 to 1.42 Å and 1 Al at 1.83 Å."}, "F": {"r2SCAN_energy_eV": 1.3, "is": "C between the sites. Nearest to the guest are 2 N at 1.43 Å."}}, "hops": [{"hop": 1, "between": ["A", "F"], "largest_moves": "C by 1.6 Å", "r2SCAN_energies_along_it_eV": [0.0, 0.25, 0.59, 1.42, 1.3], "is_the_highest": true}], "a_sequence_of_hops_that_repeats": [1, 1], "at_the_highest_saddle": "Nearest to the guest are 1 N at 1.32 Å and 1 N at 1.70 Å."}, "r2SCAN_as_relaxed_by_sites_in_the_supercell_eV": {"96": 1.39, "300": 1.42, "96, for the larger cell's form and saddle": 1.39}, "structures": {"about": "The cells are the host's r²SCAN ones. The atoms are those within 4.5 Å of the guest, in Å from it, as r²SCAN relaxed them. The saddle needn't lie beside the lowest form.", "space_group": "P6_3mc (186)", "conventional_cell_ang": [[3.107, 0.0, 0.0], [-1.553, 2.69, 0.0], [0.0, 0.0, 4.978]], "supercell_ang": [[0.0, 0.0, 14.935], [15.533, 0.0, 0.0], [-7.767, 13.452, 0.0]], "lowest_form": ["C 0.00 0.00 0.00", "N 0.00 0.00 1.18", "Al 0.00 0.00 -1.93", "Al 1.80 -1.04 1.49", "Al -1.80 -1.04 1.49", "Al 0.00 2.08 1.49", "N -1.62 -0.93 -1.85", "N 0.00 1.87 -1.85", "N 1.61 -0.93 -1.85", "N 1.56 -2.69 0.74", "N -1.56 -2.69 0.74", "N 3.11 0.00 0.74", "N -3.11 0.00 0.74", "N 1.55 2.69 0.74", "N -1.55 2.69 0.74", "Al 1.56 -2.70 -1.18", "Al -1.56 -2.70 -1.18", "Al 3.12 0.00 -1.18", "Al -3.12 0.00 -1.18", "Al 1.56 2.70 -1.18", "Al -1.56 2.70 -1.18", "N 1.57 -0.91 3.31", "N -1.57 -0.91 3.31", "N 0.00 1.82 3.31", "Al 0.00 -3.60 1.35", "Al 3.12 1.80 1.35", "Al -3.12 1.80 1.35", "Al 0.00 0.00 3.88", "N 0.00 -3.58 -1.74", "N 3.10 1.79 -1.74", "N -3.10 1.79 -1.74", "N 0.00 0.00 -4.10", "Al -1.65 -0.95 -3.75", "Al 1.65 -0.95 -3.75", "Al 0.00 1.91 -3.75"], "highest_saddle": ["C 0.00 0.00 0.00", "N 0.08 -1.06 0.78", "N -1.09 1.19 0.52", "Al 0.26 -1.13 -1.77", "Al -1.59 -0.38 1.44", "Al 1.98 -0.24 1.27", "Al -1.29 1.42 -1.44", "N 1.87 1.49 0.60", "N -1.40 -0.35 -2.03", "Al 1.81 1.44 -1.33", "Al 0.33 2.37 1.21", "N 1.89 -0.32 -2.01", "N 0.26 2.34 -1.92", "N -2.93 -1.26 0.59", "Al 0.24 -3.07 1.20", "Al -2.90 -1.25 -1.34", "N -1.36 -0.34 3.23", "N 0.25 -2.98 -1.91", "N 1.80 -0.33 3.11", "N 3.35 -1.23 0.57", "Al 3.38 -1.23 -1.35", "N 0.24 2.34 3.08", "Al 0.24 -1.23 3.72", "Al -2.94 2.38 1.19", "N -1.31 -3.88 0.58", "N -2.85 2.34 -1.89", "Al -1.37 -0.33 -3.92", "N 0.25 4.12 0.58", "Al -1.31 1.48 3.74", "N 0.24 -3.00 3.07", "N 1.79 -3.88 0.58", "Al -1.31 -3.90 -1.33", "Al 1.87 -0.31 -3.90", "Al 3.42 2.40 1.19", "Al 0.25 4.14 -1.33", "Al -2.90 -3.05 1.19", "Al 1.82 1.48 3.70", "Al 1.80 -3.90 -1.33"]}, "warnings_in_any_run_including_those_set_aside": {"cutoff_below_recommended": "The cutoff of 420 eV is below the recommended 500 eV.", "barrier_in_doubt": "The path is highest at an end point, so it has no barrier, to the accuracy of force_tolerance.", "neb_end_point": "The first end point is at least 0.600 eV higher than another geometry on the same side of the energy maximum, so the barrier from this end point is underestimated.", "lost_moment": "An atom or the cell lost its initial magnetic moment."}, "run_times": ["a first look at one charge, with several r²SCAN relaxations side by side, in our DFT code (97 atoms): 178 s on 16 vCPUs (AMD EPYC).", "a stretch of the search, which is many r²SCAN relaxations and elastic bands, in our DFT code, 4 runs (97 to 301 atoms): 1,774 to 6,204 s each on 16 vCPUs (AMD EPYC).", "r²SCAN single point, in our DFT code, 2 runs (97 atoms): 14 to 40 s each on 16 vCPUs (AMD EPYC).", "r²SCAN single point, at the higher cutoff and on the finer mesh, in our DFT code, 3 runs (301 atoms): 57 to 59 s each on 16 vCPUs (AMD EPYC).", "relaxations in r²SCAN and then in HSE06, in our DFT code, 2 runs (97 atoms): 48 to 66 s each on 16 vCPUs (AMD EPYC).", "elastic bands in r²SCAN and then in HSE06, with their ends' relaxations, in our DFT code (97 atoms): 219 s on 16 vCPUs (AMD EPYC).", "HSE06 single point, in our DFT code (97 atoms): 35 s on 16 vCPUs (AMD EPYC).", "r²SCAN single points that test a closed shell against spin-polarised states, in our DFT code (301 atoms): 220 s on 16 vCPUs (AMD EPYC).", "r²SCAN and HSE06 single points that test a closed shell against spin-polarised states, in our DFT code, 2 runs (97 atoms): 142 to 174 s each on 16 vCPUs (AMD EPYC)."]}